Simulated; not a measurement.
{"formula": "Be4B", "space_group": "P4/nmm", "property": "relaxed structure and ground state", "method": {"name": "vdW-DF3-opt2", "program": "VASP 6.6.1", "in_general": "The crystal is relaxed with density functional theory in VASP, a plane-wave PAW code, using vdW-DF3-opt2, a nonlocal van der Waals functional, with spin. DFT starts from a learned potential's guess (PET-MAD or PET-OMat) where that lies near the starting structure, and from the starting structure too where the guess goes far. A few collinear magnetic orders are tried wherever a moment survives, and the relaxation keeps the starting symmetry unless such an order lowers it. All this is at 0 K, for perfectly ordered crystals, without zero-point energy, spin–orbit coupling or a Hubbard U. VASP gives the energies, forces and stresses, and our own optimiser moves the atoms and the cell, with the stress corrected for the finite cutoff."}, "values": {"volume_Å3_per_atom": 7.77, "density_g_per_cm3": 2.0, "formation_energy_eV_per_atom": -0.028, "band_gap_eV": 0.0, "magnetic_order": "none"}, "structure": {"origin_choice": 2, "cell": {"a": 3.335, "c": 6.988}, "sites": [["Be", "2a", 0.75, 0.25, 0], ["Be", "2c", 0.25, 0.25, 0.4812], ["Be", "4f", 0.75, 0.25, 0.3047], ["B", "2c", 0.25, 0.25, 0.1689]], "relaxed_in": "vdW-DF3-opt2", "starting_structure": "a measured one from the Crystallography Open Database", "before_relaxation": {"space_group": "P4/nmm", "origin_choice": 2, "cell": {"a": 3.369, "c": 7.05}, "sites": [["Be", "2a", 0.75, 0.25, 0], ["Be", "2c", 0.25, 0.25, 0.481], ["Be", "4f", 0.75, 0.25, 0.304], ["B", "2c", 0.25, 0.25, 0.169]]}}, "measured": ["Measured at an unlisted temperature: a = 3.369 Å and c = 7.050 Å (Becher and Schäfer, Zeitschrift für anorganische und allgemeine Chemie, 1962; COD 1511458). The relaxed volume is 2.9% smaller. In the measured cell, the relaxed fractional coordinates put every atom within 0.01 Å of its measured place."], "notes_on_the_results": {"notes": ["Relaxed Be₄B: space group P4/nmm, 10 atoms in the primitive cell, 7.77 Å³ per atom, 2.00 g/cm³", "Neighbours: Be1 has 4 B at 2.04 Å and 6 Be (2 at 2.13 and 4 at 2.36 Å) [BeB₄ tetrahedron]. Be2 has 12 Be (4 at 2.07, 4 at 2.24 and 4 at 2.37 Å) and 1 B at 2.18 Å. Be3 has 2 B at 1.92 Å and 9 Be at 2.07 to 2.36 Å. B has 9 Be (4 at 1.92, 4 at 2.04 and 1 at 2.18 Å).", "Formation energy: −0.028 eV per atom, from hcp Be (space group P6_3/mmc) and α-rhombohedral B (space group R-3m).", "Magnetism: no moments survive from a start with parallel spins.", "Band gap (vdW-DF3-opt2): none, so it is a metal. The density of states at the Fermi level, averaged over about 0.1 eV, is 0.09 per eV per atom."]}, "run_times": {"this_calculation": ["VASP, vdW-DF3-opt2 single point, 2 runs (10 atoms): 22 s (64 k-points, spin-polarised, light settings) and 33 s (576 k-points) on 16 vCPUs (AMD EPYC).", "The learned potential PET-OMat, finite-difference Hessian to precondition DFT's relaxation, 2 runs (10 atoms): 11 to 12 s each on 4 vCPUs (AMD EPYC).", "VASP, vdW-DF3-opt2 relaxation, 2 runs (10 atoms, 3 steps): 39 s (294 k-points) and 59 s (576 k-points) on 16 vCPUs (AMD EPYC).", "VASP, vdW-DF3-opt2 single point with band energies (10 atoms, 576 k-points, bands at 148 k-points): 30 s on 16 vCPUs (AMD EPYC).", "Together these used 50 vCPU-minutes."]}}